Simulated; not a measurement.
{"formula": "ZnSiAs2", "space_group": "I-42d", "property": "relaxed structure and ground state", "method": {"name": "PBE+D3", "program": "dft", "in_general": "The crystal is relaxed with density functional theory in a plane-wave PAW code, using PBE+D3, with spin. That is PBE, a GGA functional, with the D3(BJ) correction for dispersion forces. DFT starts from a learned potential's guess (PET-MAD or PET-OMat) where that lies near the starting structure, and from the starting structure too where the guess goes far. A few collinear magnetic orders are tried wherever a moment survives, and the relaxation keeps the starting symmetry unless such an order lowers it. All this is at 0 K, for perfectly ordered crystals, without zero-point energy, spin–orbit coupling or a Hubbard U."}, "structure": {"cell": {"a": 5.595, "c": 10.903}, "sites": [["Zn", "4a", 0, 0, 0], ["Si", "4b", 0, 0, 0.5], ["As", "8d", 0.2619, 0.25, 0.125]], "relaxed_in": "PBE+D3", "starting_structure": "a calculated one from the Materials Project", "before_relaxation": {"space_group": "I-42d", "cell": {"a": 5.607, "c": 10.939}, "sites": [["Zn", "4a", 0, 0, 0], ["Si", "4b", 0, 0, 0.5], ["As", "8d", 0.2628, 0.25, 0.125]]}}, "values": {"volume_Å3_per_atom": 21.33, "density_g_per_cm3": 4.74, "formation_energy_eV_per_atom": -0.156, "band_gap_eV": 1.13, "least_direct_gap_eV": 1.13, "magnetic_order": "none"}, "notes_on_the_results": {"notes": ["Relaxed ZnSiAs₂: space group I-42d, 8 atoms in the primitive cell, 21.33 Å³ per atom, 4.74 g/cm³", "Neighbours: Zn has 4 As at 2.44 Å [ZnAs₄ tetrahedron]. Si has 4 As at 2.36 Å [SiAs₄ tetrahedron]. As has 2 Si at 2.36 Å and 2 Zn at 2.44 Å. The shortest Zn–Zn distance is 3.91 Å, Zn–Si 3.91 Å and Si–Si 3.91 Å.", "Formation energy: −0.156 eV per atom, from hcp Zn (space group P6_3/mmc), Si (space group Fd-3m) and grey As (space group R-3m).", "Magnetism: no moments survive from a start with parallel spins.", "Band gap (PBE+D3): 1.13 eV, direct, at Γ."]}, "run_times": {"this_calculation": ["PBE+D3 single point, 2 runs (8 atoms): 9 s (245 k-points) and 11 s (75 k-points, spin-polarised) on 4 vCPUs.", "PBE+D3 relaxation (8 atoms, 75 k-points, 4 steps): 11 s on 4 vCPUs (AMD EPYC).", "PBE+D3 single point with band energies, 2 runs (8 atoms, 75 k-points): 5 s (bands at 21 k-points) and 8 s (bands at 38 k-points) on 4 vCPUs (AMD EPYC).", "s-dftd3, D3 dispersion energies at several volumes (8 atoms): 1 s on 4 vCPUs (AMD EPYC).", "Together these used 3.0 vCPU-minutes."]}}